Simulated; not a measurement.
{"formula": "CrO(PO4)", "space_group": "Pnma", "property": "electric field gradients and quadrupole couplings", "method": {"name": "r²SCAN+U (U = 1 eV on Cr)", "program": "dft", "known_error": "In our tests on 74 crystals, none a known magnet or with a U, 83 quadrupole couplings lay typically 10% from the measured ones, but small ones can be far off, and in four salts with nearly degenerate d orbitals Fe's Mössbauer splittings were mostly 1.6 to 3 times too large."}, "notes": ["The gradients are for atoms at rest. Vzz is the tensor's principal value of largest size. A coupling is the size of eQVzz/h, for the isotope's tabulated quadrupole moment Q (Stone, IAEA, INDC(NDS)-0833, 2021). A site's number counts its element's sites in the structure's order.", "The gradients are those of the magnetic state, whose order, uneven filling of the orbitals or slight distortion can give a site a gradient or an asymmetry that the structure's symmetry forbids. Where it makes a site's atoms differ, the largest is given. An NQR line leaves out the hyperfine field of that order, which would split it.", "The remaining notes are on the crystal's structure and ground state.", "In our tests on oxides, the gap in r²SCAN with a U missed measured ones by 0.5 eV on average, and was about as often too wide as too narrow.", "r²SCAN+U can choose the wrong magnetic order, or give one to a crystal that really has none."], "caution": "Some of these results are doubtful; see the notes after them.", "values": {"sites": {"Cr": {"Vzz_1e21_V_per_m2": 11.5, "asymmetry": 0.22, "isotope": "53Cr", "quadrupole_coupling_size_MHz": 41.7, "highest_NQR_line_MHz": 21.0}, "P": {"Vzz_1e21_V_per_m2": -0.95, "asymmetry": 0.85}, "O1": {"Vzz_1e21_V_per_m2": 11.3, "asymmetry": 0.42, "Vzz_axis": "towards a neighbouring P", "isotope": "17O", "quadrupole_coupling_size_MHz": 6.99, "highest_NQR_line_MHz": 2.03}, "O2": {"Vzz_1e21_V_per_m2": 11.2, "asymmetry": 0.48, "Vzz_axis": "at 14° to its shortest bond (to P)", "isotope": "17O", "quadrupole_coupling_size_MHz": 6.93, "highest_NQR_line_MHz": 2.0}, "O3": {"Vzz_1e21_V_per_m2": 1.05, "asymmetry": 0.57, "Vzz_axis": "at 87° to its shortest bond (to Cr)", "isotope": "17O", "quadrupole_coupling_size_MHz": 0.648, "highest_NQR_line_MHz": 0.184}, "O4": {"Vzz_1e21_V_per_m2": 10.5, "asymmetry": 0.29, "Vzz_axis": "at 18° to its shortest bond (to P)", "isotope": "17O", "quadrupole_coupling_size_MHz": 6.53, "highest_NQR_line_MHz": 1.93}}}, "structure": {"cell": {"a": 7.92, "b": 6.003, "c": 7.062}, "sites": [["Cr", "4c", 0.1891, 0.25, 0.2089], ["P", "4c", 0.3804, 0.25, 0.6081], ["O", "4c", 0.0514, 0.25, 0.9927], ["O", "4c", 0.2329, 0.25, 0.4685], ["O", "4c", 0.3688, 0.25, 0.1273], ["O", "8d", 0.1325, 0.5485, 0.2422]], "relaxed_in": "r²SCAN+U (U = 1 eV on Cr)", "starting_structure": "a calculated one from the Alexandria database"}, "ground_state": {"method": "r²SCAN+U", "program": "dft", "energy_above_hull_meV_per_atom": 32, "magnetic_order": "antiferromagnetic"}, "notes_on_the_results": {"notes": ["By Löwdin's projections, O1's p orbital along the axis of Vzz holds 1.52 electrons, and the two across it 1.78 each on average; O2's p orbital along the axis of Vzz holds 1.51 electrons, and the two across it 1.77 each on average; O4's p orbital along the axis of Vzz holds 1.51 electrons, and the two across it 1.75 each on average. These counts move charge from anions to cations, so they compare only between sites with like neighbours, and to about 0.03 electron. In our tests such counts followed large changes of a gradient, but not always those of about 10%.", "Where the asymmetry is near 1, Vzz's sign and axis say little.", "The remaining notes are on the crystal's structure and ground state.", "Another structure of this formula, one from the Materials Project in space group P4/n, lies 6 meV per atom below the crystal.", "The electrons with a U may settle in several states, and this is the lowest that a search found in this cell."]}, "run_times": {"this_property": ["r²SCAN+U single point with electric field gradients (28 atoms, 120 k-points, spin-polarised): 76 s on 16 vCPUs (AMD EPYC).", "r²SCAN+U single point (28 atoms, 120 k-points, spin-polarised): 69 s on 16 vCPUs (AMD EPYC).", "Together these used 39 vCPU-minutes."]}}